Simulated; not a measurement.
{"formula": "SrAlGe", "space_group": "P-6m2", "property": "relaxed structure and formation energy", "method": {"name": "r²SCAN", "program": "dft", "known_error": "On alloys and other crystals with few anions or none in our tests, it missed measured formation enthalpies by 0.05 eV per atom and volumes by 1.5% on average."}, "notes": ["A learned potential took the relaxation's first steps, and DFT finished it. No distortion of lower symmetry was looked for, except any that an order of spins or orbitals brings, so the crystal may be unstable against one.", "The hull is built from a list of measured and predicted phases of these elements, in the same method. Most of those were relaxed by a learned potential and then loosely by DFT, which in a few left the potential's cell as it was.", "The states at the Fermi level are averaged over about 0.1 eV.", "The formation energy is relative to fcc Sr (ferromagnetic in r²SCAN, unlike the real metal; the moments lower it by about 8 meV per atom), fcc Al and diamond Ge."], "caution": "Some of these results are doubtful; see the notes after them.", "structure": {"cell": {"a": 4.298, "c": 4.772}, "sites": [["Sr", "1a", 0, 0, 0], ["Al", "1d", "1/3", "2/3", 0.5], ["Ge", "1f", "2/3", "1/3", 0.5]], "relaxed_in": "r²SCAN", "before_relaxation": {"source": "a calculated one from the Materials Project", "space_group": "P-6m2", "cell": {"a": 4.297, "c": 4.779}, "sites": [["Sr", "1a", 0, 0, 0], ["Al", "1d", "1/3", "2/3", 0.5], ["Ge", "1f", "2/3", "1/3", 0.5]]}}, "values": {"formation_energy_eV_per_atom": -0.557, "energy_above_hull_meV_per_atom": 0, "cohesive_energy_eV_per_atom": 3.65, "band_gap_eV": 0.0, "states_at_fermi_level_per_eV_per_atom": 0.39, "unenhanced_sommerfeld_coefficient_mJ_per_K2_per_mol_of_atoms": 0.93, "density_g_per_cm3": 4.07, "volume_Å3_per_atom": 25.45, "magnetic_order": "none", "dimensions_of_bonding": 3, "is_polar": false, "nearest_neighbours_Å": {"Al–Ge": 2.48, "Sr–Al": 3.44}, "neighbours": {"Sr": "6 Al at 3.44 Å and 6 Ge at 3.44 Å", "Al": "3 Ge at 2.48 Å and 6 Sr at 3.44 Å", "Ge": "3 Al at 2.48 Å and 6 Sr at 3.44 Å"}, "lowest_mixture_of_other_formulas": [{"formula": "Sr3Al2Ge2", "space_group": "Immm", "share_of_atoms": 0.583, "formation_energy_eV_per_atom": -0.602, "structure_is_from": "the Materials Project"}, {"formula": "SrAl2Ge2", "space_group": "P-3m1", "share_of_atoms": 0.417, "formation_energy_eV_per_atom": -0.489, "structure_is_from": "the Materials Project"}], "energy_above_that_mixture_meV_per_atom": -2}, "measured": ["The measured Debye temperature is 215 K, from the low-temperature heat capacity, on a polycrystal (Walicka et al., Journal of Physics: Condensed Matter, 2025).", "The measured superconducting critical temperature is 6.7 K, by magnetisation and specific heat, on an arc-melted polycrystal (Walicka et al., Journal of Physics: Condensed Matter, 2025)."], "notes_on_the_results": {"notes": ["Another structure of this formula, one built by analogy with a form of SrGaGe, in space group P6_3/mmc, lies 2 meV per atom below the crystal, which counts as a tie, and has nearly the same volume.", "The relaxed crystal is itself among the listed phases, one from the Materials Project, and the Materials Project or the COD lists a sample in its space group.", "No lower state came from starting with parallel or opposed spins."]}, "run_times": {"relaxation_and_ground_state": ["r²SCAN single point, 7 runs: from 2 s (3 atoms, 8×8×8 k-mesh, light settings) to 40 s (6 atoms, 256 k-points, spin-polarised, light settings) on 4 vCPUs, summing to 1.8 min.", "r²SCAN relaxation (3 atoms, 648 k-points, 3 steps): 9 s on 4 vCPUs (AMD EPYC).", "r²SCAN relaxation (3 atoms, 3,584 k-points, 4 steps): 9 s on 16 vCPUs (AMD EPYC).", "r²SCAN single point with band energies (3 atoms, 648 k-points, bands at 228 k-points): 14 s on 4 vCPUs (Intel Xeon).", "Together these used 11 vCPU-minutes."]}}